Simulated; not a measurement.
{"formula": "ScZrTi", "space_group": "P-3m1", "property": "Bader charges", "method": {"name": "r²SCAN, with Bader's analysis of the density", "program": "our DFT code", "known_error": "In our tests on over 100 crystals, our DFT code's and VASP's mean charges of an element differed by 0.01 e in the median, and by about 0.3 e at most, in perchlorates, where our DFT code's match a calculation with all the electrons."}, "notes": ["A Bader charge is not an oxidation state: in a salt it's usually smaller, and in an alloy it also counts how the atoms share the space.", "Our own script averages the atoms' charges, and gives any maximum of the density on a bond between two like atoms of a non-metal or metalloid to those atoms.", "Electrons between the atoms, as in an electride, count as an atom's unless the density has a maximum there.", "The remaining notes are on the crystal's structure and ground state.", "r²SCAN can give a metal moments that are too large, or that the real one lacks, and can choose the wrong order."], "caution": "The crystal's structure or ground state is in some doubt; see the notes after the results.", "values": {"mean_charges_e": {"Sc": 0.66, "Zr": -0.42, "Ti": 0.09}, "mean_basin_volumes_Å3": {"Sc": 18.1, "Zr": 26.2, "Ti": 18.6}, "electrons_outside_the_atoms_per_formula_unit": 0.32}, "structure": {"cell": {"a": 3.165, "c": 15.057}, "sites": [["Sc", "2d", "1/3", "2/3", 0.0907], ["Zr", "2d", "1/3", "2/3", 0.7314], ["Ti", "2d", "1/3", "2/3", 0.4276]], "relaxed_in": "r²SCAN", "starting_structure": "a calculated one from the Alexandria database"}, "ground_state": {"method": "r²SCAN", "program": "our DFT code", "energy_above_hull_meV_per_atom": 83, "magnetic_order": "ferromagnetic", "kind_of_order_is_decided_in_this_method": false}, "notes_on_the_results": {"notes": ["The density has maxima away from the nuclei, whose 0.32 electrons per formula unit belong to no atom.", "The basins leave out 4% of the cell, where the density is under 0.001 electrons per bohr³ or belongs to no atom.", "The remaining notes are on the crystal's structure and ground state.", "The magnetic order is undecided, since the lowest states are too close to rank with confidence."]}, "run_times": {"this_property": ["Our DFT code, r²SCAN single point with Bader charges (6 atoms, 882 k-points, spin-polarised): 75 s on 4 vCPUs (AMD EPYC)."]}}